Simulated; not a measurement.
{"formula": "BaCrO4", "space_group": "Pnma", "property": "the bulk modulus, at the volume where the RPA's energy is least", "method": {"name": "the RPA on the bulk modulus, starting from the crystal as relaxed in r²SCAN", "program": "VASP 6.6.1; our DFT code", "by_quantity": ["bulk modulus: RPA"], "in_general": "Exact exchange plus correlation in the random-phase approximation (RPA), on r²SCAN's orbitals, at five volumes, without vibrations. The ground state's own method gives the curve's shape. Against measurements listed by Goldzak et al. (2022) and Levämäki et al. (2014), it missed on average by 2% for seven simple insulators, 4% for ten nonmagnetic transition metals and 7% for five soft metals. r²SCAN missed by 3, 8 and 6%. VASP gives the exchange and correlation energies, or our DFT code for a soft metal, and in a check the other repeats them. Our own scripts choose the cells, combine and extrapolate the runs, and fit the curve.", "caveats": ["The error is judged from the energies' scatter and their changes with the settings, and from the error of the volume, on which a modulus depends steeply. It leaves out the RPA's own error."]}, "notes": ["VASP calculated the energy by the RPA, with exact exchange, on r²SCAN's orbitals, at 12.61, 13.93, 15.40, 17.02 and 18.81 Å³ per atom. The cell's shape changes as it does under a slight pressure in r²SCAN. At each volume, r²SCAN relaxed the atoms.", "The error is judged from the energies' scatter and their changes with the settings, and from the error of the volume, on which a modulus depends steeply. It leaves out the RPA's own error. The calculations went as far as 12 k-points."], "values": {"bulk_modulus_by_the_RPA_in_GPa": 55}, "structure": {"cell": {"a": 9.102, "b": 5.534, "c": 7.337}, "sites": [["Ba", "4c", 0.1836, 0.25, 0.1556], ["Cr", "4c", 0.058, 0.25, 0.6939], ["O", "4c", 0.1822, 0.25, 0.5334], ["O", "4c", 0.3907, 0.25, 0.8856], ["O", "8d", 0.0816, 0.0091, 0.8222]], "relaxed_in": "r²SCAN", "starting_structure": "a calculated one from the Materials Project"}, "notes_on_the_results": {"notes": ["Bulk modulus by the RPA: 55 ± 6 GPa, at zero pressure and without vibrations. That is at 15.29 Å³ per atom, where its energy is least.", "From the same cells r²SCAN gives 54 GPa, at its own 15.40 Å³ per atom. The two methods' own moduli differ by no more than the error, so this doesn't settle which is the larger.", "At those volumes the RPA's energy lies 114, 21, 0, 13 and 84 meV per atom above the lowest of them, and r²SCAN's figures are 129, 29, 0, 23 and 81.", "r²SCAN's curve is scaled and tilted to fit the RPA's energies, which scatter about it by 7.5 meV per atom. The symmetry is kept, so nothing here tests whether the crystal is stable."], "on_the_method": {"uncertainty_of_the_calculation": {"bulk modulus": "5.7 GPa"}}}, "run_times": {"this_calculation": ["Our DFT code, r²SCAN relaxation in a fixed cell, 8 runs (24 atoms, 96 k-points): from 27 s (3 steps) to 2.8 min (7 steps) on 16 vCPUs, summing to 8.8 min."]}}